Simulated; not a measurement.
{"formula": "TlGaTe2", "space_group": "I4/mcm", "property": "spin–orbit splittings at the band edges", "method": {"name": "r²SCAN with spin–orbit coupling", "program": "dft", "known_error": "In our tests on 11 semiconductors with no atom heavier than tellurium, r²SCAN's split-off energies were typically 5% under the measured ones (in Carrier and Wei, arXiv:cond-mat/0403409), while its gaps are usually too narrow, and its spin splittings have had only one test against measurement (Sakano et al., arXiv:1205.3005)."}, "notes": ["The bands, and so the gap, were made self-consistent with spin–orbit coupling, with no atom moved.", "The crystal has an inversion, which with time reversal keeps every level twofold, so no band's spins are split.", "Coordinates of k are in the reciprocal axes of the conventional cell.", "The remaining notes are on the crystal's structure and ground state.", "Without spin–orbit coupling, a narrow gap in r²SCAN+rVV10 of a compound of Sb, Te, Hg or Tl can be too wide as well as too narrow.", "With spin–orbit coupling a gap in r²SCAN+rVV10 is usually too narrow, so it needn't be nearer the real one than the gap without."], "values": {"r²SCAN_gap_without_the_coupling_eV": 0.69, "r²SCAN_gap_with_the_coupling_eV": 0.58, "valence_top_at": "zone-boundary point k = (1, 0, 0)", "conduction_bottom_at": "near k = (0.99, 0, 0.1)", "valence_spin_splitting_meV": 0, "valence_spin_splitting_coefficient_α_eV_Å": 0, "conduction_spin_splitting_meV": 0, "conduction_spin_splitting_coefficient_α_eV_Å": 0}, "measured": ["The measured band gap is 0.84 eV, at an unstated temperature, from thermal activation of conduction, taken here to be of the form with space group I4/mcm (quoted by Panich, arXiv:0804.1639, 2008).", "A measured gap includes the effects of vibrations and of spin–orbit coupling, which usually narrow it, and an optical one is lower again by the exciton's binding. Where the gap is indirect, a value that isn't said to be direct or indirect may be the lowest direct gap.", "Measured: band gap 1.2 eV (indirect).", "Measured: band gap 0.84 eV (thermal gap from electrical transport)."], "structure": {"cell": {"a": 8.465, "c": 6.837}, "sites": [["Tl", "4a", 0, 0, 0.25], ["Ga", "4b", 0, 0.5, 0.25], ["Te", "8h", 0.1691, 0.6691, 0]], "relaxed_in": "r²SCAN+rVV10", "starting_structure": "a measured one from the Crystallography Open Database"}, "ground_state": {"method": "r²SCAN+rVV10", "program": "dft", "energy_above_hull_meV_per_atom": 0, "magnetic_order": "none"}, "notes_on_the_results": {"notes": ["Without the coupling, neither edge is a threefold level that lies clear of the other bands, so no split-off energy is given."]}, "run_times": {"this_property": ["r²SCAN single point, 2 runs (8 atoms): 7 s (45 k-points) and 11 s (192 k-points) on 4 vCPUs (AMD EPYC).", "r²SCAN single point with band energies, 4 runs (8 atoms, 96 k-points): from 7 s (bands at 17 k-points) to 11 s (bands at 10 k-points) on 4 vCPUs (AMD EPYC), summing to 39 s.", "r²SCAN+SOC single point with band energies (8 atoms, 4×4×4 k-mesh, with a search for the band edges over many further k-points): 14 s on 16 vCPUs (AMD EPYC).", "Together these used 7.5 vCPU-minutes."]}}